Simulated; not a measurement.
{"formula": "TlYCdCl6", "space_group": "P-31c", "property": "phonon spectrum", "method": {"name": "harmonic phonons by finite displacements in r²SCAN+rVV10", "program": "Our DFT code for the forces and phonopy 4.13 for the interpolation, with our own scripts for the force constants and sums", "known_error": "In our tests of r²SCAN, 11 of 136 crystals with a measured structure had an imaginary mode, and in 7 crystals whose lowest mode was at 20i to 73i cm⁻¹, VASP's lay within 9 cm⁻¹ of it."}, "notes": ["The force constants are from frozen waves at 4 distinct wavevectors, on a superlattice that is at least 13 Å across.", "The LO–TO splitting is from Born charges and ε∞ found by perturbation theory in our DFT code with r²SCAN.", "The zone's boundary is listed only where a wave doubles the cell.", "The dispersion's lines are in the reciprocal axes of the conventional cell, and run from Γ up to the wave that doubles the primitive cell. A point with * is interpolated, which is least sure for the lowest branches, and can make a real mode imaginary. At ζ = 0 the longitudinal modes have their shift for that direction. A mode with * that lies below the lowest calculated one may be the interpolation's own error.", "A negative frequency is an imaginary one.", "The vibrations are calculated without spin–orbit coupling, which can shift them with such heavy atoms.", "The remaining notes are on the crystal's structure and ground state.", "The gap of a halide in r²SCAN+rVV10 is typically 25 to 35% too narrow, by our tests."], "caution": "Some of these results are doubtful; see the notes after them.", "values": {"has_imaginary_modes": true, "most_imaginary_frequency_cm-1": -9, "most_imaginary_at": "M", "highest_frequency_cm-1": 292, "optical_frequencies_at_gamma_cm-1": [24, 35, 35, 35, 35, 35, 45, 50, 50, 53, 53, 58, 59, 59, 60, 79, 84, 84, 85, 89, 90, 90, 93, 120, 120, 120, 120, 138, 138, 145, 145, 194, 194, 197, 197, 197, 203, 203, 206, 212, 212, 228, 229, 250, 250, 250, 258, 258, 261, 262, 292], "frequencies_at_zone_boundary_cm-1": {"M": [-9, -5, 20, 26, 30, 33, 33, 37, 40, 41, 48, 53, 63, 63, 65, 66, 71, 73, 75, 84, 89, 89, 91, 92, 93, 95, 103, 107, 117, 118, 144, 151, 151, 157, 186, 192, 197, 198, 205, 210, 212, 214, 218, 224, 227, 230, 244, 248, 254, 261, 262, 262, 266, 281], "L": [14, 14, 22, 22, 28, 28, 33, 33, 41, 41, 51, 51, 64, 64, 65, 65, 72, 72, 78, 78, 90, 90, 92, 92, 94, 94, 105, 105, 118, 118, 147, 147, 154, 154, 189, 189, 197, 197, 209, 209, 212, 212, 220, 220, 230, 230, 245, 245, 258, 258, 261, 261, 274, 274], "A": [18, 18, 18, 18, 24, 24, 39, 39, 48, 48, 48, 48, 54, 54, 54, 54, 59, 59, 82, 82, 87, 87, 87, 87, 94, 94, 120, 120, 120, 120, 142, 142, 142, 142, 196, 196, 196, 196, 206, 206, 207, 207, 207, 207, 228, 228, 254, 254, 254, 254, 262, 262, 291, 291]}, "dispersion_cm-1": {"(ζ, 0, 0)": {"ζ = 0": [0, 0, 0, 24, 35, 35, 35, 35, 35, 45, 50, 50, 53, 57, 58, 59, 59, 60, 79, 84, 85, 89, 90, 90, 93, 94, 120, 120, 120, 121, 138, 140, 145, 145, 194, 197, 197, 197, 203, 203, 206, 212, 212, 223, 228, 229, 250, 250, 258, 258, 261, 262, 285, 292], "ζ = 1/4*": [-11, 17, 24, 25, 27, 29, 35, 38, 39, 42, 53, 53, 56, 57, 62, 62, 63, 64, 75, 83, 86, 89, 93, 93, 95, 97, 111, 113, 118, 120, 144, 146, 147, 149, 193, 193, 196, 201, 201, 208, 209, 211, 214, 222, 228, 230, 247, 254, 257, 260, 261, 263, 274, 283], "ζ = 1/3*": [-13, 10, 24, 28, 32, 32, 33, 35, 36, 41, 53, 54, 59, 62, 63, 65, 65, 68, 74, 81, 87, 90, 93, 94, 94, 97, 107, 109, 118, 120, 144, 149, 149, 152, 191, 192, 196, 199, 203, 208, 210, 213, 218, 220, 228, 230, 246, 254, 256, 260, 262, 264, 266, 282], "ζ = 1/2": [-9, -5, 20, 26, 30, 33, 33, 37, 40, 41, 48, 53, 63, 63, 65, 66, 71, 73, 75, 84, 89, 89, 91, 92, 93, 95, 103, 107, 117, 118, 144, 151, 151, 157, 186, 192, 197, 198, 205, 210, 212, 214, 218, 224, 227, 230, 244, 248, 254, 261, 262, 262, 266, 281]}, "(ζ, ζ, 0)": {"ζ = 0": [0, 0, 0, 24, 35, 35, 35, 35, 35, 45, 50, 50, 53, 57, 58, 59, 59, 60, 79, 84, 85, 89, 90, 90, 93, 94, 120, 120, 120, 121, 138, 140, 145, 145, 194, 197, 197, 197, 203, 203, 206, 212, 212, 223, 228, 229, 250, 250, 258, 258, 261, 262, 285, 292], "ζ = 1/3*": [20, 20, 30, 30, 34, 34, 34, 38, 38, 38, 46, 47, 53, 60, 68, 68, 74, 74, 79, 79, 87, 87, 95, 95, 97, 98, 100, 100, 116, 116, 150, 150, 155, 155, 188, 191, 191, 193, 211, 211, 213, 217, 217, 219, 229, 229, 244, 244, 261, 261, 261, 267, 267, 270], "ζ = 1/2": [-9, -5, 20, 26, 30, 33, 33, 37, 40, 41, 48, 53, 63, 63, 65, 66, 71, 73, 75, 84, 89, 89, 91, 92, 93, 95, 103, 107, 117, 118, 144, 151, 151, 157, 186, 192, 197, 198, 205, 210, 212, 214, 218, 224, 227, 230, 244, 248, 254, 261, 262, 262, 266, 281]}, "(0, 0, ζ)": {"ζ = 0": [0, 0, 0, 35, 35, 35, 35, 35, 35, 45, 50, 50, 53, 53, 58, 59, 59, 60, 79, 84, 84, 85, 90, 90, 93, 95, 120, 120, 120, 120, 138, 138, 145, 145, 194, 194, 197, 197, 203, 203, 206, 207, 212, 212, 228, 229, 250, 250, 258, 258, 261, 262, 291, 292], "ζ = 1/4*": [9, 9, 13, 27, 27, 32, 36, 42, 42, 43, 51, 51, 52, 52, 58, 58, 58, 60, 80, 84, 85, 85, 89, 89, 93, 94, 120, 120, 120, 120, 139, 139, 144, 144, 195, 195, 197, 197, 204, 204, 206, 207, 210, 210, 228, 229, 251, 251, 257, 257, 261, 262, 291, 292], "ζ = 1/2": [18, 18, 18, 18, 24, 24, 39, 39, 48, 48, 48, 48, 54, 54, 54, 54, 59, 59, 82, 82, 87, 87, 87, 87, 94, 94, 120, 120, 120, 120, 142, 142, 142, 142, 196, 196, 196, 196, 206, 206, 207, 207, 207, 207, 228, 228, 254, 254, 254, 254, 262, 262, 291, 291]}}, "density_of_states": {"bin_width_cm-1": 20, "percent_of_modes": [3, 14, 8, 10, 12, 7, 1, 7, 0, 7, 10, 5, 6, 7, 1], "percent_imaginary": 0.4}, "mean_frequency_cm-1": null, "zero_point_energy_meV_per_atom": null, "vibrational_entropy_J_per_K_mol_atoms": null, "isochoric_heat_capacity_J_per_K_mol_atoms": null}, "structure": {"cell": {"a": 6.872, "c": 13.321}, "sites": [["Tl", "2b", 0, 0, 0], ["Y", "2c", "1/3", "2/3", 0.25], ["Cd", "2d", "2/3", "1/3", 0.25], ["Cl", "12i", -0.0012, 0.3755, 0.1361]], "relaxed_in": "r²SCAN+rVV10", "starting_structure": "a calculated one from the Alexandria database"}, "ground_state": {"method": "r²SCAN+rVV10", "program": "our DFT code", "energy_above_hull_meV_per_atom": 38, "magnetic_order": "none"}, "notes_on_the_results": {"notes": ["There are imaginary modes at 1 of the 4 wavevectors that were calculated. The lowest calculated mode is 9i cm⁻¹ at M. It has 46% of its kinetic energy on Tl, 32% on Cl, 12% on Cd and 11% on Y, and moves the atoms mostly perpendicular to c. So the crystal would probably distort at 0 K, unless zero-point motion prevents it. Heat can make such a structure stable, which harmonic phonons can't show.", "The optical frequencies at Γ are without the shift of the longitudinal modes, which takes none above the highest.", "The sums over the modes don't count as values, since they need every mode to be real. With every imaginary mode, which is 0.4% of all, taken as a real one of the same size, the sums over the zone give a mean frequency of 132 cm⁻¹, a zero-point energy of 24.5 meV per atom, and at 298 K an entropy of 43.6 and a heat capacity of 23.8 J/(K·mol of atoms). The lowest gap in the spectrum runs from 121 to 138 cm⁻¹."]}, "run_times": {"this_property": ["Our DFT code, r²SCAN+rVV10 single point (18 atoms, 24 k-points): 25 s on 4 vCPUs (Intel Xeon).", "Our DFT code, r²SCAN+rVV10 single point, 47 runs: from 6 s (18 atoms, 24 k-points) to 43 s (36 atoms, 12 k-points) on 16 vCPUs, summing to 18 min.", "Our DFT code, r²SCAN DFPT permittivity and Born charges with their ground state (18 atoms, 32 k-points, further k-points of its own for the field's response): 39 s on 16 vCPUs (Intel Xeon).", "phonopy, phonon spectrum and thermal properties from given force constants (18 atoms): 3 s on 4 vCPUs (AMD EPYC).", "phonopy, phonon density of states from given force constants (18 atoms): 2 s on 4 vCPUs (AMD EPYC).", "phonopy, phonon dispersion from given force constants (18 atoms): 2 s on 4 vCPUs (AMD EPYC).", "Together these used 5.1 vCPU-hours."]}}